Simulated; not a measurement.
{"formula": "InAl3P4", "space_group": "P-43m", "property": "a dopant's or impurity's charge states, levels and formation energy", "of": {"defect": "interstitial Zn"}, "series": ["Guests between the atoms in InAl3P4 (P-43m)", "Zn between the atoms in different crystals"], "results": {"r²SCAN": {"method": {"name": "r²SCAN supercell at one k-point, searched from several starting structures in PBEsol, corrected for its size, and set against HSE06's band edges, with the energies of the states that are stable or nearly so from a larger supercell of 96 atoms", "program": "VASP 6.6.1 for the supercells and the alignment of the band edges, and our DFT code for the host's permittivities, gap in HSE06 and competing phases, with our own scripts for the search, the relaxations and the size correction", "known_error": "As it's run here, against 10 measured levels of interstitials (all in Si or Ge), this method was 0.08 eV off on average, or 7% of the gap (18% at worst), where guessing mid-gap is 27% off. Any that it didn't find in the gap (2) count as at its edge. That passed our mark. The tests of the method as it's run here weren't blind: the calculation, and our rules for which values count, were refined after results on those cases had been seen, though nothing was fitted to them. Formation energies were checked only for 8 interstitial 3d metals in Si, and were 0.43 eV (16%) from measured ones on average, and mostly too low.", "formation_energies": "They are VASP's, all lowered by 0.03 eV, which is our DFT code's difference from it on single points at a charge of +2, each with its own elements. That is because VASP's PAW files here are lighter."}, "values": {"host_band_gap_in_HSE06_eV": 2.4, "stable_charges": [2, 1, 0], "further_charges_may_be_stable": true, "transition_levels": [{"charges": "+2/+1", "above_valence_band_eV": 1.76, "below_conduction_band_eV": 0.64}, {"charges": "+1/0", "above_valence_band_eV": 1.83, "below_conduction_band_eV": 0.57}], "formation_energy_with_fermi_level_at_valence_band_top_eV": {"+2": -0.59, "+1": 1.17, "0": 3.0}, "formation_energy_with_fermi_level_in_mid_gap_eV": 1.81, "growth_for_these_energies": {"favours_the_defect": "most", "chemical_potentials_from_elements_at_0_K_eV": {"Zn": 0.0}, "in_equilibrium_with": ["elemental Zn"]}, "unpaired_electrons": {"+2": 0, "+1": 1, "0": 0}}, "bader_charges": {"method": "Bader's partition of r²SCAN's density in our DFT code, on VASP's structures and spins, in units of e. They are usually much smaller than formal charges.", "by_the_cell's_charge": {"+2": {"guest": 0.67, "nearest_neighbours": [{"element": "P", "count": 4, "mean_charge": -1.84, "in_the_perfect_crystal": -1.89}]}, "+1": {"guest": 0.47, "nearest_neighbours": [{"element": "Al", "count": 6, "mean_charge": 2.19, "in_the_perfect_crystal": 2.2}, {"element": "P", "count": 4, "mean_charge": -1.85, "in_the_perfect_crystal": -1.89}]}, "0": {"guest": -0.07, "nearest_neighbours": [{"element": "In", "count": 1, "mean_charge": 0.89, "in_the_perfect_crystal": 0.95}, {"element": "Al", "count": 3, "mean_charge": 2.18, "in_the_perfect_crystal": 2.2}, {"element": "P", "count": 6, "mean_charge": -1.85, "in_the_perfect_crystal": -1.89}]}}}, "second_code": {"method": "Our DFT code repeated the stable states in r²SCAN as single points on VASP's structures and spins, with its own PAW files and its own energies of the elements. It then searched each for a lower electronic state, with the spin free and the atoms held. The structures, the band edges, any change in a larger supercell and any hydrogen-like estimate are taken from the first calculation, so those aren't checked.", "levels_above_valence_band": {"(+2/+1)": {"VASP_eV": 1.76, "dft_eV": 1.77, "difference_as_percent_of_the_gap": 0.3}, "(+1/0)": {"VASP_eV": 1.83, "dft_eV": 1.85, "difference_as_percent_of_the_gap": 0.7}}, "formation_energy_from_the_elements_in_mid_gap": {"VASP_eV": 1.84, "dft_eV": 1.81, "difference_as_percent": -1.7}, "search_by_charge": {"+2": "It found no state more than 0.05 eV lower.", "+1": "It found no state more than 0.05 eV lower.", "0": "It found no state more than 0.05 eV lower."}}}, "HSE06": {"method": {"name": "HSE06 supercell at one k-point, with the atoms relaxed from where r²SCAN left them after a search in PBEsol, and corrected for its size, with r²SCAN's changes of energy in a larger supercell of 96 atoms", "program": "Our DFT code, after the semilocal runs in VASP 6.6.1, with our own scripts for the search, the relaxations and the size correction", "known_error": "As it's run here, against 9 measured levels of interstitials (all in Si or Ge), this method was 0.13 eV off on average, or 12% of the gap (28% at worst), where guessing mid-gap is 26% off. Any that it didn't find in the gap (2) count as at its edge. That missed our pass mark, since it lacked over a fifth of the levels. It gave no value for 1 more. The tests of the method as it's run here weren't blind: the calculation, and our rules for which values count, were refined after results on those cases had been seen, though nothing was fitted to them."}, "values": {"host_band_gap_eV": 2.4, "stable_charges": [2, 1, 0], "further_charges_may_be_stable": true, "transition_levels": [{"charges": "+2/+1", "above_valence_band_eV": 1.73, "below_conduction_band_eV": 0.67, "doubt": "One of its states may have a widely spread carrier, so it is less sure"}, {"charges": "+1/0", "above_valence_band_eV": 1.9, "below_conduction_band_eV": 0.51, "doubt": "One of its states may have a widely spread carrier, so it is less sure"}]}}, "DD-RSH-CAM": {"method": {"name": "DD-RSH-CAM supercell at one k-point, with the atoms relaxed from where r²SCAN left them after a search in PBEsol, and corrected for its size, with r²SCAN's changes of energy in a larger supercell of 96 atoms", "program": "Our DFT code, after the semilocal runs in VASP 6.6.1, with our own scripts for the search, the relaxations and the size correction", "known_error": "As it's run here, against 9 measured levels of interstitials (all in Si or Ge), this method was 0.23 eV off on average, or 20% of the gap (54% at worst), and mostly too high, where guessing mid-gap is 26% off. Any that it didn't find in the gap (2) count as at its edge. That missed our pass mark, since it lacked over a fifth of the levels. It gave no value for 1 more. The tests of the method as it's run here weren't blind: the calculation, and our rules for which values count, were refined after results on those cases had been seen, though nothing was fitted to them."}, "values": {"stable_charges": null, "transition_levels": null}}}, "agreement": "The functionals r²SCAN and HSE06 agree that this defect can turn positive (a donor level), and that it is stable at a charge of +2, +1 and 0. A level counts here however deep it is, and needn't dope the crystal. Further charges may be stable in each. The defect has no settled list of charges in DD-RSH-CAM. Of the levels that can be compared, (+1/0) differs most: r²SCAN and HSE06 put it 76% and 79% of the way up their gaps, and differ by 3% of the gap. Levels that aren't settled in DD-RSH-CAM are left out of this comparison, and may differ more. These results aren't independent: the hybrids start from r²SCAN's structures and spins, or from each other's, and try no other charge, and r²SCAN takes HSE06's band edges.", "formation_energy_from_the_elements_in_mid_gap": {"about": "The guest comes from its element at 0 K, and any atom that it replaces returns to its own, so no compound limits their chemical potentials. The Fermi level is in the middle of HSE06's gap, and each method has its own lowest charge there. The elements have r²SCAN's structures and magnetic orders in each method, but for weak moments and moves worth under 0.05 eV, and any change that r²SCAN found in a larger supercell is added in each. Unless it's noted otherwise, the r²SCAN and rev-vdW-DF2 values are VASP's, shifted by our DFT code's difference from it on single points in r²SCAN. The HSE06 value comes from the same code and supercells as its levels, with no dispersion forces. The rev-vdW-DF2 value comes from single points in VASP on r²SCAN's structures and spins, at each charge within 0.5 eV of the lowest in r²SCAN. HSE06's and rev-vdW-DF2's formation energies haven't been checked against measurements.", "r²SCAN": {"program": "VASP, shifted towards our DFT code", "charge": 2, "energy_eV": 1.81}, "HSE06": {"program": "our DFT code", "charge": 2, "energy_eV": 1.85, "by_charge_with_fermi_level_at_valence_band_top_eV": {"+2": -0.55, "+1": 1.18, "0": 3.07}}, "rev-vdW-DF2": {"program": "VASP, shifted towards our DFT code", "charge": 2, "energy_eV": 1.98}, "agreement": {"on_the_sign": "they agree", "spread_eV": 0.17, "spread_as_percent_of_the_mean_size": 9}}, "explaining_quantities": {"about": "These are for the first supercell, and the charges that came out stable, except those whose energy is only an estimate. Each functional relaxes from the last one's structure, and stops once it's predicted to gain under 8 meV more (16 in r²SCAN, after its first step), so distances may be a few hundredths of an Å off its own minimum, or still the last one's. One k-point can split bonds that should be equal, by as much as 6% for a soft centre in a narrow gap, and so a splitting of that size doesn't show a real distortion. A guest's move off its site may be false too. Orbitals are Kohn–Sham ones at the supercell's one k-point, which misses the band edges, and count from that functional's own valence-band top with no correction for the cell's charge, so they aren't transition levels. The nearest atoms needn't all be bonded.", "host_band_edges_on_r²SCAN's_structure_with_the_mean_potentials_aligned": {"r²SCAN": {"valence_band_top_eV": 0.0, "conduction_band_bottom_eV": 2.06}, "HSE06": {"valence_band_top_eV": -0.28, "conduction_band_bottom_eV": 2.12}}, "host_static_permittivity_in_r²SCAN_principal_values": [10.2, 10.2, 10.2], "r²SCAN": {"moments_and_shares": "within VASP's atomic spheres", "by_charge": {"+2": {"nearest_atoms_Å": {"P": [2.35, 2.36, 2.37, 2.37], "Al": [2.87, 2.88, 2.88, 2.9, 2.9, 2.91]}, "largest_move_of_a_host_atom_Å": 0.14, "the_cell's_moment_μB": 0, "highest_filled_orbital": {"eV": -0.52, "percent_on_the_guest": 1}, "lowest_empty_orbital": {"eV": 1.9, "percent_on_the_guest": 26}}, "+1": {"no_atom_moved_in_this_functional": true, "nearest_atoms_Å": {"P": [2.38, 2.39, 2.39, 2.4], "Al": [2.85, 2.85, 2.86, 2.86, 2.87, 2.88]}, "largest_move_of_a_host_atom_Å": 0.14, "the_cell's_moment_μB": 1, "moment_on_the_guest_μB": 0.13, "highest_filled_orbital": {"eV": 1.84, "percent_on_the_guest": 27}, "lowest_empty_orbital": {"eV": 2.02, "percent_on_the_guest": 25}}, "0": {"nearest_atoms_Å": {"Al": [2.52, 2.54, 2.55], "In": [2.61], "P": [2.75, 2.76, 2.78, 2.84, 2.86, 2.88]}, "largest_move_of_a_host_atom_Å": 0.34, "the_cell's_moment_μB": 0, "highest_filled_orbital": {"eV": 1.38, "percent_on_the_guest": 43}, "lowest_empty_orbital": {"eV": 2.38, "percent_on_the_guest": 3}}}}, "HSE06": {"moments_and_shares": "Hirshfeld's and Voronoi's, in our DFT code", "by_charge": {"+2": {"nearest_atoms_Å": {"P": [2.36, 2.37, 2.38, 2.38], "Al": [2.87, 2.88, 2.88, 2.89, 2.89, 2.9]}, "largest_move_of_a_host_atom_Å": 0.15, "the_cell's_moment_μB": 0, "highest_filled_orbital": {"eV": -0.56, "percent_on_the_guest": 0}, "lowest_empty_orbital": {"eV": 2.33, "percent_on_the_guest": 13}}, "+1": {"nearest_atoms_Å": {"P": [2.38, 2.39, 2.39, 2.39], "Al": [2.86, 2.86, 2.86, 2.87, 2.87, 2.89]}, "largest_move_of_a_host_atom_Å": 0.14, "the_cell's_moment_μB": 1, "moment_on_the_guest_μB": 0.13, "highest_filled_orbital": {"eV": 2.04, "percent_on_the_guest": 14}, "lowest_empty_orbital": {"eV": 2.44, "percent_on_the_guest": 12}}, "0": {"nearest_atoms_Å": {"Al": [2.54, 2.55, 2.55], "In": [2.62], "P": [2.75, 2.76, 2.77, 2.85, 2.86, 2.87]}, "largest_move_of_a_host_atom_Å": 0.35, "the_cell's_moment_μB": 0, "highest_filled_orbital": {"eV": 1.54, "percent_on_the_guest": 23}, "lowest_empty_orbital": {"eV": 2.76, "percent_on_the_guest": 1}}}}, "DD-RSH-CAM": {"moments_and_shares": "Hirshfeld's and Voronoi's, in our DFT code", "by_charge": {"+2": {"is_settled": false, "nearest_atoms_Å": {"P": [2.37, 2.38, 2.39, 2.39], "Al": [2.87, 2.88, 2.88, 2.89, 2.89, 2.9]}, "largest_move_of_a_host_atom_Å": 0.15, "the_cell's_moment_μB": 0, "highest_filled_orbital": {"eV": -0.57, "percent_on_the_guest": 0}, "lowest_empty_orbital": {"eV": 2.55, "percent_on_the_guest": 12}}, "+1": {"is_settled": false, "nearest_atoms_Å": {"P": [2.39, 2.39, 2.39, 2.4], "Al": [2.86, 2.86, 2.87, 2.87, 2.88, 2.9]}, "largest_move_of_a_host_atom_Å": 0.15, "the_cell's_moment_μB": 1, "moment_on_the_guest_μB": 0.12, "highest_filled_orbital": {"eV": 2.06, "percent_on_the_guest": 12}, "lowest_empty_orbital": {"eV": 2.65, "percent_on_the_guest": 10}}, "0": {"is_settled": false, "nearest_atoms_Å": {"Al": [2.55, 2.56, 2.57], "In": [2.64], "P": [2.75, 2.75, 2.77, 2.83, 2.84, 2.86]}, "largest_move_of_a_host_atom_Å": 0.36, "the_cell's_moment_μB": 0, "highest_filled_orbital": {"eV": 1.61, "percent_on_the_guest": 22}, "lowest_empty_orbital": {"eV": 2.91, "percent_on_the_guest": 1}}}}}, "structure": {"host": {"relaxed_in": "r²SCAN", "relaxed_by": "our DFT code", "cell": {"a": 5.579}, "sites": [["In", "1a", 0, 0, 0], ["Al", "3c", 0, 0.5, 0.5], ["P", "4e", 0.261, 0.261, 0.261]], "starting_structure": "an ordered model of a disordered alloy, made by putting other elements into a structure from the Materials Project or the Crystallography Open Database and relaxing it with the learned potential PET-OMat"}, "defect_in_r²SCAN": {"supercell_vectors_Å": [[-5.579, -5.579, 5.579], [-5.579, 5.579, 5.579], [-5.579, 0.0, -11.159]], "the_16_nearest_atoms_from_the_guest_by_charge_Å": {"+2": [["P", -1.35, -1.36, -1.36], ["P", -1.35, 1.37, 1.37], ["P", 1.38, -1.35, 1.37], ["P", 1.38, 1.37, -1.35], ["Al", 0.02, -2.87, 0.01], ["Al", 0.01, 0.02, -2.88], ["Al", -2.88, 0.02, 0.0], ["Al", 0.02, 2.9, 0.01], ["Al", 0.02, 0.02, 2.9], ["Al", 2.91, 0.02, 0.02], ["P", -1.33, 1.36, -4.25], ["P", -4.25, 1.36, -1.35], ["P", -1.33, 4.26, -1.34], ["P", -4.26, -1.34, 1.35], ["P", 1.36, -1.34, -4.26], ["P", -1.32, -4.27, 1.35]], "+1": [["P", -1.37, -1.38, -1.37], ["P", 1.39, -1.37, 1.38], ["P", -1.37, 1.4, 1.38], ["P", 1.39, 1.39, -1.37], ["Al", 0.0, 0.02, -2.85], ["Al", -2.85, 0.01, 0.0], ["Al", 0.01, -2.86, 0.01], ["Al", 0.02, 0.02, 2.86], ["Al", 2.87, 0.01, 0.01], ["Al", 0.01, 2.88, 0.01], ["P", -4.25, 1.36, -1.35], ["P", 1.33, -1.33, -4.26], ["P", -1.34, 1.36, -4.25], ["P", -4.26, -1.34, 1.33], ["P", -1.31, -1.33, 4.27], ["P", -1.34, 4.26, -1.35]], "0": [["Al", -1.53, -1.32, 1.51], ["Al", 1.34, 1.54, 1.51], ["Al", -1.52, 1.53, -1.35], ["In", 1.51, -1.48, -1.53], ["P", -0.11, -2.75, 0.09], ["P", 2.75, 0.13, 0.11], ["P", -0.13, 0.13, -2.77], ["P", -0.12, 0.14, 2.84], ["P", -2.85, 0.14, 0.1], ["P", -0.12, 2.87, 0.11], ["Al", 1.31, -4.09, 1.45], ["Al", 4.1, -1.3, 1.47], ["Al", 4.1, 1.48, -1.31], ["Al", -1.48, -4.1, -1.33], ["Al", 1.29, 1.48, -4.11], ["Al", -1.49, -1.3, -4.12]]}}}, "notes": {"on all the methods": ["Charges from +2 to 0 were calculated, in a supercell of 48 atoms whose images lie 9.7 Å apart. There, at one mean-value k-point, away from Γ, VASP relaxed 92 defect structures with PBEsol, and then, with r²SCAN, the best at each charge that the defect held. A relaxation stops, often at its first step in the second functional, once it is predicted to gain under 4 meV more in the first or 8 meV in the second (16 after its first step), and that gain is counted. One that runs out of steps may have up to 50 meV left. The size correction (after Kumagai and Oba) uses a static permittivity of 10.2. Of the structures in PBEsol, 72 began from random places, at charges of +2, +1 and 0. An earlier best structure at each such charge was also relaxed further in PBEsol, towards a tolerance of 0.2 meV. Where PBEsol left other forms near the best there, the lowest few were relaxed in r²SCAN too. Last, three in PBEsol began from the best structure of a nearby charge. That stage found no clearly lower state that is counted.", "Only its likeliest places and some random ones were calculated, so a lower one may have been missed.", "A guest that takes a host atom's site, and leaves that atom between the others, can count as this defect too, but the search often misses such forms. The values aren't compared with those of the two as separate defects, which may cost less.", "Every value leaves out spin–orbit coupling, which in r²SCAN narrows the host's gap by 0.04 eV (2%).", "The host was relaxed with its symmetry kept. On a coarser k-mesh that both codes took, VASP's gap with the supercell's PAW files differs from our DFT code's in HSE06 by +0.001 eV (+0.1%), and in DD-RSH-CAM by +0.004 eV (+0.1%).", "DD-RSH-CAM's share of exact exchange comes from the electronic permittivity in r²SCAN, and wasn't made self-consistent. Fitted to the screening in the random-phase approximation on r²SCAN's bands, its inverse range is 1.23 Å⁻¹.", "The search can still miss a lower structure. In 91 settled defects of a random sample, twelve further random starting structures at each charge that they held lowered the least energy at some Fermi level by over 0.1 eV in 11, in r²SCAN's first supercell. The median of those falls was 0.4 eV (17% of the gap), and the largest 1.9 eV. Counting unstable charges too, 27 of 424 states fell by over 0.1 eV. This record's search had one more round than was tested there, and how often that still misses a structure wasn't measured.", "To scale any error here, 0.1 eV is 4.2% of this crystal's gap in HSE06. The tests and other runs of ours that the methods' notes cite mostly used earlier builds of the programs."], "on r²SCAN": ["Aligned by the mean electrostatic potential, HSE06's valence-band top lies 0.28 eV below r²SCAN's, and its conduction-band bottom 0.06 eV above r²SCAN's, whose gap is 2.06 eV with the supercell's settings. Unless it is said below, a deep level stays put while those edges move, so its depth changes by that edge's shift.", "With r²SCAN, VASP also relaxed the states that are stable or nearly so in a larger supercell, of 96 atoms whose images lie 13.7 Å apart, and corrected them likewise. That changed their energies by −0.02 eV at +2, −0.08 eV at +1 and −0.07 eV at 0. The results include those changes, while the structures and the relaxation that follows a capture are the first cell's. Any other charge takes the change of the nearest one that was repeated. Counting from the valence-band top, the first cell alone gave (+2/0) at 1.82 eV.", "At a charge of +1 the electron has a wide orbital made of the band's own states, so that electron's energy is counted from the conduction-band bottom, and moves with it from r²SCAN to HSE06.", "At a charge of +2, it has 4 P at 2.36 Å. At a charge of +1, with one unpaired electron, it has 4 P at 2.39 Å and 6 Al at 2.85 to 2.88 Å. At a charge of 0, it has 3 Al at 2.54 Å, 1 In at 2.61 Å and 6 P at 2.75 to 2.88 Å.", "The following capture's numbers are only for information, and aren't settled, since a carrier has a wide orbital, which so small a cell confines. At a charge of +1 the defect can capture a hole from the valence-band top, which frees 1.76 eV. The atoms then move, by 0.8 amu^½ Å in mass-weighted distance, and give 0.11 eV to phonons, so the emission peaks at 1.65 eV. Of that relaxation, 0.06 eV is the correction for the cell's size, mostly for the ions' polarisation beyond it. The motion and its forces are only those within the cell. They relax too little within the cell for the phonons' energy to be told from noise, but by a classical estimate the band is 0.18 eV wide at half its height at 300 K. As it came, that energy is 45 meV, for a Huang–Rhys factor of 2.4, which is only for information. The two states' parabolas cross 6.2 eV up, which is the classical barrier to capture without light. Any error in HSE06's gap passes into these energies.", "No run was made at a negative charge, since the search stops where PBEsol shows no level of the defect's own for more electrons, so such a state isn't ruled out.", "With the Fermi level less than 0.29 eV above the valence-band top its energy is below zero, so it would form until it had pushed the Fermi level back.", "The charge +1 is stable by only 0.03 eV, which is within this method's error, so it may not be stable at all. HSE06 often makes so wide a gap too narrow, by a few tenths of an eV or, in the widest, by over 2 eV, so levels may lie further from one edge or both than is given, and one just inside the true gap may be missed. The edges' error also passes into the formation energies of charged states, and of those with a shallow or localised carrier.", "The chemical potentials rest on energies at 0 K in r²SCAN, by our DFT code, of the elements, the host and any competing phases, each relaxed within its symmetry and searched for lower magnetic states in small cells. Those phases were picked from lists of known and predicted crystals by earlier calculations and learned potentials' estimates, so one may have been missed. Unmeasured cells that seem to be only the host with a little of the guest weren't counted.", "Only the nearest neighbours are listed, so longer bonds may be left out."], "on HSE06": ["Our DFT code then relaxed the perfect cell and three of the defect's structures in HSE06, on the same lattice. The perfect cell's atoms moved by up to 0.01 Å, which gained 0.00 eV, and the defect's structures were given the same moves beforehand. The valence-band top and the gap of 2.40 eV are HSE06's by our DFT code for the crystal's own cell, whose atoms were relaxed likewise, but on a k-mesh and with its symmetry kept. That hardly changed the gap.", "A carrier is widely spread in the hybrid. Such an electron's level is less sure.", "At each structure's end our DFT code searched for a lower electronic state, with the net spin free. The atoms were held in that search, so it can miss a state that is lower only once they have moved. For the states that count it found none more than 0.03 eV lower.", "With r²SCAN, VASP also relaxed the states that are stable or nearly so in a larger supercell, of 96 atoms whose images lie 13.7 Å apart, and corrected them likewise. That changed their energies by −0.02 eV at +2, −0.08 eV at +1 and −0.07 eV at 0. HSE06 wasn't run in that cell, and its energies at those charges are given the same changes. Any other charge takes the change of the nearest one that was repeated.", "As the Fermi level rises through the gap, the defect's charge goes from +2 to +1, then 0. (+2/+1) lies 1.73 eV above the valence-band top and 0.67 eV below the conduction-band bottom. (+1/0) lies 1.90 eV above the valence-band top and 0.51 eV below the conduction-band bottom. No negative state was found to be stable in the gap.", "Counting from the valence-band top, the study from r²SCAN's energies, in the same gap, has (+2/+1) at 1.76 eV; (+1/0) at 1.83 eV.", "At a charge of +2, it has 4 P at 2.37 Å and 3 Al at 2.88 Å. At a charge of +1, with one unpaired electron and 37% of the atoms' spin on one Zn and four In, it has 4 P at 2.39 Å and 6 Al at 2.86 to 2.89 Å. At a charge of 0, it has 3 Al at 2.55 Å, 1 In at 2.62 Å and 6 P at 2.75 to 2.87 Å.", "The defect's own relaxation in HSE06 gained 0.01 eV at +2, 0.00 eV at +1 and 0.01 eV at 0. At a charge of +1 a carrier has a wide orbital, which in so small a cell gains up to 0.13 eV too much by exchange with itself, so it may be bound that much less.", "The following capture's numbers are only for information, and aren't settled, since a carrier has a wide orbital, which so small a cell confines. At a charge of +1 the defect can capture a hole from the valence-band top, which frees 1.73 eV. The atoms then move, by 0.7 amu^½ Å in mass-weighted distance, and give 0.09 eV to phonons, so the emission peaks at 1.64 eV. Of that relaxation, 0.05 eV is the correction for the cell's size, mostly for the ions' polarisation beyond it. The motion and its forces are only those within the cell. They relax too little within the cell for the phonons' energy to be told from noise, but by a classical estimate the band is 0.16 eV wide at half its height at 300 K. As it came, that energy is 44 meV, for a Huang–Rhys factor of 2.0, which is only for information. The two states' parabolas cross 7.7 eV up, which is the classical barrier to capture without light. Any error in HSE06's gap passes into these energies.", "No run was made at a negative charge, since the search stops where PBEsol shows no level of the defect's own for more electrons, so such a state isn't ruled out.", "The charge +1 is stable by only 0.08 eV, which is within this method's error, so it may not be stable at all. HSE06 often makes so wide a gap too narrow, by a few tenths of an eV or, in the widest, by over 2 eV, so levels may lie further from one edge or both than is given, and one just inside the true gap may be missed.", "Only the nearest neighbours are listed, so longer bonds may be left out."], "on DD-RSH-CAM": ["Our DFT code then relaxed the perfect cell and three of the defect's structures in DD-RSH-CAM, on the same lattice. The perfect cell's atoms hardly moved. The valence-band top and the gap of 2.55 eV are DD-RSH-CAM's by our DFT code for the crystal's own cell, whose atoms were relaxed likewise, but on a k-mesh and with its symmetry kept. That hardly changed the gap. DD-RSH-CAM's share of exact exchange falls from 100% at short range to 13% at long range, which is the inverse of the crystal's electronic permittivity, and is half way between at 0.4 Å.", "At each structure's end our DFT code searched for a lower electronic state, with the net spin free. The atoms were held in that search, so it can miss a state that is lower only once they have moved. For the states that count it found none more than 0.03 eV lower.", "With r²SCAN, VASP also relaxed the states that are stable or nearly so in a larger supercell, of 96 atoms whose images lie 13.7 Å apart, and corrected them likewise. That changed their energies by −0.02 eV at +2, −0.08 eV at +1 and −0.07 eV at 0. DD-RSH-CAM wasn't run in that cell, and its energies at those charges are given the same changes. Any other charge takes the change of the nearest one that was repeated.", "Its levels in DD-RSH-CAM aren't settled, since at a charge of +1 a carrier has a wide orbital, which in so small a cell gains up to 0.2 eV too much by exchange with itself.", "Counting from the valence-band top, the study from r²SCAN's energies, in HSE06's gap of 2.4 eV, has (+2/+1) at 1.76 eV; (+1/0) at 1.83 eV. That puts (+2/+1) 0.64 eV and (+1/0) 0.57 eV below HSE06's conduction-band bottom.", "These further numbers aren't settled. By DD-RSH-CAM's own states, at +2, +1 and 0, (+2/+1) lies 0.70 eV below the conduction-band bottom, and (+1/0) lies 0.55 eV below the conduction-band bottom. The energy of so spread an electron depends on the cell. At its one k-point, the perfect crystal's lowest empty level lies 0.43 eV above the conduction-band bottom, and the electron gains up to 0.23 eV by exchange with itself."]}, "run_times": ["HSE06 single point, with a search for lower states, in our DFT code, 2 runs (48 to 49 atoms): 54 to 71 s each on 8 vCPUs (AMD EPYC).", "HSE06 relaxation, with a search for lower states, in our DFT code, 4 runs (48 to 49 atoms): 34 to 226 s each on 8 vCPUs (AMD EPYC, Intel Xeon).", "HSE06 band edges of the host in our DFT code, 2 runs (8 atoms): 5 to 9 s each on 16 vCPUs (AMD EPYC).", "HSE06 relaxation of the host's own cell in our DFT code (8 atoms): 13 s on 8 vCPUs (AMD EPYC).", "DD-RSH-CAM single point, with a search for lower states, in our DFT code (48 atoms): 67 s on 8 vCPUs (AMD EPYC).", "DD-RSH-CAM relaxation, with a search for lower states, in our DFT code, 4 runs (48 to 49 atoms): 33 to 367 s each on 8 vCPUs (AMD EPYC, Intel Xeon).", "DD-RSH-CAM band edges of the host in our DFT code, 2 runs (8 atoms): 6 to 10 s each on 16 vCPUs (AMD EPYC).", "DD-RSH-CAM relaxation of the host's own cell in our DFT code (8 atoms): 36 s on 8 vCPUs (Intel Xeon).", "HSE06 single point of a reference in our DFT code (2 atoms): 15 s on 8 vCPUs (AMD EPYC).", "r²SCAN single point, with a search for lower states, in our DFT code, 4 runs (48 to 49 atoms): 22 to 71 s each on 8 vCPUs (AMD EPYC, Intel Xeon).", "r²SCAN single point of a reference in our DFT code (2 atoms): 3 s on 8 vCPUs (AMD EPYC)."]}